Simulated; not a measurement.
{"formula": "Ba2Rh12Si7", "space_group": "P-6", "property": "electric field gradients and quadrupole couplings", "method": {"name": "r²SCAN", "program": "dft", "known_error": "In our tests on 74 crystals, 83 quadrupole couplings of various elements lay typically 10% from the measured ones, and within 25% four times in five, though small ones can be far off."}, "notes": ["The gradients are for atoms at rest. Vzz is the tensor's principal value of largest size. A coupling is the size of eQVzz/h, for the isotope's tabulated quadrupole moment Q (Stone, IAEA, INDC(NDS)-0833, 2021). A site's number counts its element's sites in the structure's order."], "caution": "Some of these results are doubtful; see the notes after them.", "structure": {"cell": {"a": 9.86, "c": 3.878}, "sites": [["Ba", "1a", 0, 0, 0], ["Ba", "1d", "1/3", "2/3", 0.5], ["Rh", "3j", 0.1055, 0.3984, 0], ["Rh", "3j", 0.3968, 0.2079, 0], ["Rh", "3k", 0.05, 0.7687, 0.5], ["Rh", "3k", 0.5468, 0.1085, 0.5], ["Si", "1e", "2/3", "1/3", 0], ["Si", "3j", 0.0539, 0.6222, 0], ["Si", "3k", 0.2824, 0.0379, 0.5]], "relaxed_in": "r²SCAN", "starting_structure": "a calculated one from the Alexandria database"}, "values": {"sites": {"Ba1": {"Vzz_1e21_V_per_m2": 6.87, "asymmetry": 0.0, "Vzz_axis": "along c", "isotope": "137Ba", "quadrupole_coupling_size_MHz": 39.2, "highest_NQR_line_MHz": 19.6}, "Ba2": {"Vzz_1e21_V_per_m2": -0.47, "asymmetry": 0.0, "Vzz_axis": "along c", "isotope": "137Ba", "quadrupole_coupling_size_MHz": 2.67, "highest_NQR_line_MHz": 1.33}, "Rh1": {"Vzz_1e21_V_per_m2": -8.58, "asymmetry": 0.06}, "Rh2": {"Vzz_1e21_V_per_m2": 5.15, "asymmetry": 0.43}, "Rh3": {"Vzz_1e21_V_per_m2": -6.02, "asymmetry": 0.5}, "Rh4": {"Vzz_1e21_V_per_m2": -3.6, "asymmetry": 0.96}, "Si1": {"Vzz_1e21_V_per_m2": 2.96, "asymmetry": 0.0}, "Si2": {"Vzz_1e21_V_per_m2": -1.33, "asymmetry": 0.72}, "Si3": {"Vzz_1e21_V_per_m2": 1.61, "asymmetry": 0.51}}}, "ground_state": {"method": "r²SCAN", "program": "dft", "energy_above_hull_meV_per_atom": 38, "magnetic_order": "none"}, "notes_on_the_results": {"notes": ["At Rh1, Rh2, Rh3, Rh4, Si1, Si2 and Si3, a coarser mesh of k-points may change the gradient by up to a quarter, or by 0.04 × 10²¹ V/m² where it is small.", "Where the asymmetry is near 1, Vzz's sign and axis say little."]}, "run_times": {"this_property": ["r²SCAN single point with electric field gradients, 2 runs (21 atoms): 24 s (325 k-points) and 62 s (784 k-points) on 16 vCPUs (Intel Xeon)."]}}